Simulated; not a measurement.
{"formula": "CaTi5O11", "space_group": "Pnma", "property": "surface energy and band edges", "of": {"face": "(1 0 0)", "termination": "2 O, with 2 Ti at 0.25 Å and 3 O at 0.39 Å beneath it as cut"}, "method": {"name": "r²SCAN on a slab, with HSE06 for the band edges that are marked so", "program": "dft", "known_error": "In our tests on ten faces, ionisation energies were on average 0.4 eV off in HSE06 and 0.8 in r²SCAN, and up to 1.1 and 1.7 too low (MgO), and seven faces' affinities 0.3 and 0.4 eV off on average, and up to 0.9 and 1.2; the surface energy is untested."}, "notes": ["The band edges are the crystal's own, and leave out the face's states in the gap.", "The cut breaks 11.9 Ti–O (1.85 to 2.11 Å) and 3.0 Ca–O (2.36 Å) bonds per nm², for the two new faces together.", "The slab is bare and stoichiometric. A learned potential (PET-OMat) chose its cut and starting positions, from which r²SCAN relaxed it, with its middle held. A reconstruction may have been missed.", "The remaining notes are on the crystal's structure and ground state.", "In a wide-gap oxide of Ti, V, Nb, Ta, Mo or W, the gap in r²SCAN is typically 0 to 15% below the measured edge of absorption, by our tests."], "caution": "Some of these results are doubtful; see the notes after them.", "values": {"surface_energy_J_per_m2": 1.25, "ionisation_energy_eV": 6.67, "electron_affinity_eV": 3.65, "ionisation_energy_hse06_eV": 7.37, "electron_affinity_hse06_eV": 3.2, "gap_at_face_eV": 2.89, "filled_surface_states_above_valence_top_eV": 0.13, "tensile_surface_stress_averaged_over_directions_N_per_m": 1.1, "outer_atoms_move_out_from_slab_middle_A": {"O": 0.06}}, "structure": {"cell": {"a": 12.047, "b": 17.791, "c": 3.767}, "sites": [["Ca", "4c", 0.1191, 0.25, 0.0066], ["Ti", "4c", 0.4067, 0.25, 0.9729], ["Ti", "8d", 0.0668, 0.0775, 0.5004], ["Ti", "8d", 0.2283, 0.5752, 0.5007], ["O", "4c", 0.4235, 0.25, 0.5015], ["O", "8d", 0.0456, 0.1779, 0.5013], ["O", "8d", 0.0793, 0.5452, 0.5003], ["O", "8d", 0.1063, 0.0765, 0.0007], ["O", "8d", 0.2097, 0.675, 0.4993], ["O", "8d", 0.2403, 0.0544, 0.5006]], "relaxed_in": "r²SCAN", "starting_structure": "a calculated one from the Materials Cloud three-dimensional crystals database, as copied in the data set Massive Atomic Diversity", "slab": {"atoms": 136, "thickness_A": 24.1, "surface_cell": {"a": 3.77, "b": 17.79, "gamma": 90.0}}}, "ground_state": {"method": "r²SCAN", "program": "dft", "energy_above_hull_meV_per_atom": 1, "magnetic_order": "none"}, "notes_on_the_results": {"notes": ["The surface stress isn't converged with thickness: a thinner slab gives 2.6 N/m."]}, "run_times": {"this_property": ["The learned potential PET-OMat, first guess at the structure, which DFT may not use (68 atoms): 14 s on 4 vCPUs (AMD EPYC).", "The learned potential PET-OMat, screening and relaxations of candidate slabs, 5 runs: from 11 s (at most 128 atoms) to 7.0 min (at most 200 atoms, 4 faces) on 16 vCPUs, summing to 15 min.", "r²SCAN relaxation in a fixed cell, 6 runs (cell with vacuum): from 32 s (68 atoms, 5 k-points, 8 steps) to 4.3 min (204 atoms, 5 k-points, 9 steps) on 16 vCPUs (AMD EPYC), summing to 9.8 min.", "r²SCAN single point, 11 runs: from 17 s (68 atoms, 4 k-points, cell with vacuum) to 1.9 min (204 atoms, 6 k-points, cell with vacuum) on 16 vCPUs (AMD EPYC), summing to 9.8 min.", "r²SCAN single point (68 atoms, 4 k-points, cell with vacuum): 39 s on 4 vCPUs (AMD EPYC).", "r²SCAN single point with band energies, 5 runs: from 14 s (68 atoms, 10 k-points, bands at 1 k-point) to 4.1 min (204 atoms, 6 k-points, bands at 16 k-points, cell with vacuum) on 16 vCPUs (AMD EPYC), summing to 10 min.", "HSE06 single point with band energies (68 atoms, 10 k-points, bands at 5 k-points): 69 s on 32 vCPUs (AMD EPYC).", "HSE06 single point, 2 runs (68 atoms, 4 k-points, cell with vacuum): 10 to 18 min each on 16 vCPUs (AMD EPYC).", "HSE06 single point (136 atoms, 4 k-points, cell with vacuum): 2.5 h on 32 vCPUs (Intel Xeon).", "Together these used 99 vCPU-hours.", "These runs were for 3 cuts of its faces together."]}}